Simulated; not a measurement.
{"formula": "Tl2VSe2F", "space_group": "P2_1/m", "property": "effective masses", "method": {"name": "r²SCAN without spin–orbit coupling or phonons, as the bare bands' conductivity masses, averaged over each edge's carriers at 300 K", "program": "The DFT code and BoltzTraP2 26.3.1"}, "notes": ["A carrier's mass is the harmonic mean over directions.", "The distance to the next band is the least at one k-point, among the states within 0.1 eV of the edge.", "A density-of-states mass is that of one band with both spins which would hold as many carriers.", "Spin–orbit coupling on its heavy atoms can change the masses markedly.", "The moments are held in their order, which a real crystal may have lost at 300 K. Another order, even of nearly the same energy, can halve or double a heavy mass.", "Coordinates of k are in the reciprocal axes of the conventional cell.", "The remaining notes are on the crystal's structure and ground state.", "r²SCAN can choose the wrong magnetic order, or give one to a crystal that really has none."], "caution": "Some of these results are doubtful; see the notes after them.", "structure": {"cell": {"a": 6.348, "b": 3.846, "c": 11.4, "beta": 96.71}, "sites": [["Tl", "2e", 0.084, 0.25, 0.3122], ["Tl", "2e", 0.3501, 0.25, 0.6212], ["V", "2e", 0.7172, 0.25, 0.998], ["Se", "2e", 0.0638, 0.25, 0.8904], ["Se", "2e", 0.4442, 0.25, 0.1389], ["F", "2e", 0.6873, 0.25, 0.5402]], "relaxed_in": "r²SCAN", "starting_structure": "a calculated one, made by putting other elements into a structure from the Materials Project or the Crystallography Open Database and relaxing it with the learned potential PET-OMat"}, "values": {"electron_mass_mₑ": 3.4, "electron_masses_by_direction_mₑ": {"at 25° from the normal to the bc plane": 2.6, "along b": 3.5, "at 2° from [10−1]": 4.6}, "electron_density_of_states_mass_mₑ": 4.7, "effective_density_of_conduction_states_at_300_K_per_cm3": 2.5e+20, "conduction_bottom_at": "near k = (0, 0.07, 0)", "distance_to_the_next_conduction_band_of_its_spin_eV": 0.0, "distance_to_the_conduction_bottom_of_the_other_spin_eV": 0.5, "hole_mass_mₑ": 1.5, "hole_masses_by_direction_mₑ": {"at 7° from [101]": 0.94, "along b": 1.4, "at 25° from [10−1]": 4.2}, "hole_density_of_states_mass_mₑ": 1.3, "effective_density_of_valence_states_at_300_K_per_cm3": 3.7e+19, "valence_top_at": "zone-boundary point k = (0.5, 0, −0.5)", "distance_to_the_next_valence_band_of_its_spin_eV": 0.14, "distance_to_the_valence_top_of_the_other_spin_eV": 0.28}, "ground_state": {"method": "r²SCAN", "program": "dft", "energy_above_hull_meV_per_atom": 110, "magnetic_order": "ferromagnetic", "kind_of_order_is_decided_in_this_method": false}, "notes_on_the_results": {"notes": ["HSE06 puts the conduction bottom at zone-boundary point k = (0.5, 0.5, 0), so the electrons' masses may differ from these.", "HSE06 puts the valence top at Γ, so the holes' masses may differ from these.", "The gap of these bands, 0.39 eV, is well under HSE06's, 1.24, but HSE06 can overstate the gaps of such compounds, so either may be the nearer.", "The real crystal may be a metal, without these band edges.", "The remaining notes are on the crystal's structure and ground state.", "The crystal's relaxation began in space group P-3m1 with 6 atoms in the primitive cell, and didn't keep that symmetry.", "The magnetic order is undecided, since an order that lay near or below parallel spins in rougher runs has no final run on this structure.", "Without a U, the gap in r²SCAN of a compound with moments on an open d shell can be several times too narrow."], "on_the_method": {"known_error": "We have no test on magnets or on bands as narrow as its electrons', whose masses depend strongly on the functional, and whose real carriers often hop as small polarons."}}, "run_times": {"this_property": ["r²SCAN single point with band energies, 7 runs (12 atoms, 144 k-points, spin-polarised): from 8 s (bands at 14 k-points) to 91 s (bands at 320 k-points) on 16 vCPUs, summing to 3.8 min.", "BoltzTraP2, band interpolation and Boltzmann transport (12 atoms, 7 bands, 587 irreducible k-points): 37 s on 4 vCPUs (Intel Xeon).", "Together these used 64 vCPU-minutes."]}}